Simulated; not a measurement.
{"formula": "Pr2Fe17", "space_group": "R-3m", "property": "optical response and colour of a metal", "method": {"name": "r²SCAN", "program": "our DFT code", "known_error": "In our tests on 21 metals, its reflectance near 633 nm missed the measured one by 4 percentage points in the median, but by 19 to 28 in copper, TiN and AuAl₂, and in an earlier test by 38 in VN."}, "notes": ["The spectrum is that of independent particles, without local fields or spin–orbit coupling. The free electrons' damping isn't calculated, but taken as 0.1 eV. The transitions between bands are smeared by 0.1 eV, and their lifetimes, which would smooth peaks and dips, are left out.", "A reflectance is a flat surface's at normal incidence, and the colour is that of its mirror reflection in daylight. They and ε are means over polarisations. The film is free-standing and has that mean ε, and the sunlight is AM1.5G. The sphere is far smaller than the wavelength, and a value for a range is a mean over photon energy. The dip is the lowest clear local minimum from 390 to 750 nm, and its place is only rough.", "These are the figures of the magnetic order that is given, and can change much with that order. The plasma energy and colour can be far off if the moments are false. The 4f electrons of Pr are held in the core, so every transition from or to them is missing.", "The lowest plasmon is taken as the first energy at which ε₁ rises through zero with an ε₂ under 2, or under 5 if that zero is sharp. The strongest peak of energy loss can lie far higher. Over 8 eV ε₁ often grazes zero, so the plasmon can be many eV wide, and another zero could have counted. Its energy hasn't been tested against measurement.", "The remaining notes are on the crystal's structure and ground state.", "Pr is calculated as trivalent, with its 4f electrons held in the core, so their moment and levels are left out. Its PAW file is pslibrary's, regenerated with an added f projector that was set by agreement with VASP.", "r²SCAN puts the magnetic metals Cr, Fe and Co too low in energy beside many of their compounds, so one that has been made can seem unstable, most of all where that element is among its competing phases.", "r²SCAN can give a metal moments that are too large, or that the real one lacks, and can choose the wrong order."], "values": {"unscreened_plasma_energy_of_free_electrons_eV": 3.19, "polarisation_of_plasmon_and_onset": "none, as they are those of the mean ε", "lowest_plasmon_eV": 8.53, "interband_onset_eV": null, "reflectance_percent": {"450 nm": 52, "550 nm": 54, "633 nm": 54, "650 nm": 55}, "permittivity_at_633_nm": {"ε1": 0.06, "ε2": 21}, "dip_in_reflectance": {"wavelength_nm": 460, "reflectance_percent": 52}, "interband_ε2": {"0.5 eV": 89, "0.75 eV": 58, "1 eV": 36, "1.25 eV": 28, "1.5 eV": 24, "2 eV": 20, "3 eV": 17, "5 eV": 5.9}, "colour_CIELAB": {"L*": 78, "a*": -1, "b*": 2, "C*": 2}, "sunlight_absorbed_by_an_opaque_piece_percent": 40, "daylight_through_a_10_nm_film_percent": 22, "width_of_hyperbolic_range_eV": 0.0, "absorption_of_a_small_sphere_in_water_um2_per_um3": {"400 to 700 nm": 14, "700 to 1350 nm": 5.4}, "mean_interband_ε2_from_800_to_2500_nm": 43}, "structure": {"cell": {"a": 8.63, "c": 12.61}, "sites": [["Pr", "6c", 0, 0, 0.3394], ["Fe", "6c", 0, 0, 0.0952], ["Fe", "9d", 0.5, 0, 0.5], ["Fe", "18f", 0.2867, 0, 0], ["Fe", "18h", 0.1647, 0.8353, 0.1758]], "relaxed_in": "r²SCAN", "starting_structure": "a measured one from the Crystallography Open Database"}, "ground_state": {"method": "r²SCAN", "program": "our DFT code", "energy_above_hull_meV_per_atom": 69, "magnetic_order_without_4f_moments": "ferromagnetic"}, "notes_on_the_results": {"notes": ["The mean ε₁ first rises through zero at 1.93 eV, but with an ε₂ of 21 that is too damped to count as a plasmon. The lowest zero that is sharp, or has little loss, is the plasmon at 8.53 eV.", "The mean ε₂ of the transitions between bands is already over 1 at 0.3 eV, the lowest energy that is looked at, so no onset is given. A clear window, in which it stays under 1 just above the plasmon, is looked for only where the plasmon lies under 5 eV.", "At 633 nm, by axis, ε is 0.90 + 21i across c and −1.6 + 20i along c.", "The absorption of a small sphere of it in water has no strong, clear peak between 0.5 and 5 eV, but rises to 91 μm² per μm³ by 5 eV. The sphere's plasmon needs ε₁ near −3.5 and a small ε₂.", "From 1.69 eV to 2.14 eV, ε₁ is negative for one polarisation and positive for another, and that is the widest of several such stretches. But to count as hyperbolic it has to be larger in size than ε₂ in both, and no such range is 0.05 eV wide. Within that stretch it comes nearest at 2.03 eV, where ε is 0.93 + 21i across c and −0.94 + 19i along c."]}, "run_times": {"this_property": ["Our DFT code, r²SCAN single point with independent-particle optics (19 atoms, 400 k-points, 349 bands, k·p interpolation between the k-points, spin-polarised): 5.3 min on 16 vCPUs (AMD EPYC)."]}}